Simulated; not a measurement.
{"formula": "BiMgRuO6", "space_group": "P-31c", "property": "relaxed structure and formation energy", "method": {"name": "r²SCAN", "program": "dft", "known_error": "On oxides and halides in our tests, it missed measured formation enthalpies by 0.07 eV per atom and volumes by 1% on average. Its competing phases and elements may have used any of our builds. Put on one zero, their energies agreed within 0.13 meV per atom in nine of ten, but about one magnetic run in fifty ended in another state."}, "notes": ["A learned potential took the relaxation's first steps, and DFT finished it. No distortion of lower symmetry was looked for, except any that an order of spins or orbitals brings, so the crystal may be unstable against one.", "The values with spin–orbit coupling rest on a further run, with no atom moved and the spins started along c. All the others leave it out. In our tests on four compounds of Pb, formation energies lay 0.12 eV per atom below measured enthalpies on average without the coupling, and 0.03 below with it.", "The hull is built from a list of measured and predicted phases of these elements, in the same method. Most of those were relaxed by a learned potential and then loosely by DFT, which in a few left the potential's cell as it was.", "In our tests the cohesive energies of 22 transition metals missed by 0.4 eV per atom on average, and a compound carries its elements' errors in proportion.", "Without spin–orbit coupling, which lowers free atoms of Tl, Pb, Bi and Po, the cohesive energy is too high.", "Our list of phases has no other structure of this formula, so none was compared.", "Its gap is called direct or indirect in the zone of the magnetic cell, which is twice as large as the crystal's primitive cell and folds its bands.", "The magnetic orders were compared without spin–orbit coupling, which is strong on Ru, and can change which is lowest.", "r²SCAN can choose the wrong magnetic order, or give one to a crystal that really has none."], "caution": "Some of these results are doubtful; see the notes after them.", "structure": {"cell": {"a": 5.284, "c": 8.852}, "sites": [["Bi", "2c", "1/3", "2/3", 0.25], ["Mg", "2b", 0, 0, 0], ["Ru", "2d", "2/3", "1/3", 0.25], ["O", "12i", 0.0273, 0.3596, 0.629]], "relaxed_in": "r²SCAN", "before_relaxation": {"source": "a calculated one from the Alexandria database", "space_group": "P-31c", "cell": {"a": 5.422, "c": 8.758}, "sites": [["Bi", "2c", "1/3", "2/3", 0.25], ["Mg", "2b", 0, 0, 0], ["Ru", "2d", "2/3", "1/3", 0.25], ["O", "12i", 0.0416, 0.3638, 0.6269]]}}, "values": {"formation_energy_eV_per_atom": -1.386, "energy_above_hull_meV_per_atom": 80, "cohesive_energy_eV_per_atom": 4.42, "band_gap_eV": 0.57, "gap_is_direct": false, "least_direct_gap_eV": 0.58, "density_g_per_cm3": 6.68, "volume_Å3_per_atom": 11.89, "magnetic_order": "antiferromagnetic", "kind_of_order_is_decided_in_this_method": false, "net_moment_μB_per_formula_unit": 0.0, "formation_energy_with_spin_orbit_eV_per_atom": -1.335, "band_gap_with_spin_orbit_eV": 0.58, "dimensions_of_bonding": 3, "is_polar": false, "nearest_neighbours_Å": {"Ru–O": 1.94, "Bi–O": 2.13, "Mg–O": 2.16}, "neighbours": {"Bi": "6 O at 2.13 Å [BiO₆ octahedron, angles 78 to 97°]", "Mg": "6 O at 2.16 Å [MgO₆ octahedron, angles 85 to 95°]", "Ru": "6 O at 1.94 Å [RuO₆ octahedron]", "O": "1 Ru at 1.94 Å, 1 Bi at 2.13 Å and 1 Mg at 2.16 Å"}, "shortest_distances_of_other_pairs_Å": {"Bi–Ru": 3.05, "Bi–Mg": 3.77, "Mg–Ru": 3.77}, "lowest_mixture_of_other_formulas": [{"formula": "Bi2RuO6", "space_group": "C2/m", "share_of_atoms": 0.333, "formation_energy_eV_per_atom": -1.168, "structure_is_by_analogy": true}, {"formula": "MgRu2O6", "space_group": "P4_2/mnm", "share_of_atoms": 0.333, "formation_energy_eV_per_atom": -1.529, "structure_is_from": "OQMD"}, {"formula": "Bi2Mg4O9", "space_group": "P-3c1", "share_of_atoms": 0.278, "formation_energy_eV_per_atom": -2.036, "structure_is_from": "Alexandria"}, {"formula": "O2", "space_group": "C2/m", "share_of_atoms": 0.056, "formation_energy_eV_per_atom": -0.028, "structure_is_from": "the Materials Project"}], "energy_above_that_mixture_meV_per_atom": 80}, "notes_on_the_results": {"notes": ["Through its 6 O, Bi shares edges with 3 Ru, and corners with 6 Mg. Through its 6 O, Mg shares corners with 6 Bi and 6 Ru. Through its 6 O, Ru shares edges with 3 Bi, and corners with 6 Mg.", "The formation energy is relative to rhombohedral Bi, hcp Mg, hcp Ru and O₂ molecules.", "The magnetic order is undecided, since the states that were compared may fill their orbitals differently.", "Spin–orbit coupling changes the gap by at most a third, and on average narrows the direct gaps by under a third of the least one, so the bands are taken not to be inverted by it. Its band edges weren't searched for again with spin–orbit coupling, so its gap with that may be too wide.", "Without a U, the gap in r²SCAN of a compound with moments on an open d shell can be several times too narrow."]}, "run_times": {"relaxation_and_ground_state": ["The learned potential PET-MAD, first guess at the structure, which DFT may not use (18 atoms): 14 s on 4 vCPUs (Intel Xeon).", "r²SCAN single point, 4 runs (18 atoms): from 11 s (144 k-points, light settings) to 29 s (144 k-points, spin-polarised, light settings) on 4 vCPUs (AMD EPYC), summing to 71 s.", "r²SCAN single point, 18 runs (spin-polarised): from 7 s (18 atoms, 196 k-points, light settings) to 25 s (36 atoms, 96 k-points) on 16 vCPUs, summing to 4.9 min.", "r²SCAN relaxation, 6 runs (spin-polarised): from 11 s (18 atoms, 144 k-points, 6 steps) to 42 s (36 atoms, 54 k-points, 8 steps) on 16 vCPUs (AMD EPYC), summing to 2.9 min.", "r²SCAN single point with band energies, 4 runs (36 atoms, spin-polarised): from 21 s (36 k-points, bands at 12 k-points) to 60 s (96 k-points, bands at 102 k-points) on 16 vCPUs (AMD EPYC), summing to 2.8 min.", "r²SCAN+SOC single point with band energies (36 atoms, 36 k-points, bands at 12 k-points): 61 s on 16 vCPUs (AMD EPYC).", "Together these used 3.2 vCPU-hours."]}}